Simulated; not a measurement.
{"formula": "Ga2TiO5", "space_group": "Cmcm", "property": "dielectric response", "method": {"name": "r²SCAN perturbation theory, at 0 K", "program": "dft", "known_error": "In our tests against measurements, in r²SCAN, electronic permittivities under 5, in transition metals' compounds, were typically 10% off (4 crystals), and static ones from 20 to 40 were 16% off (20, mostly measured at room temperature)."}, "notes": ["The indices and the reflectance, at normal incidence, hold well below the gap and above the vibrations, and the polarisability is by Clausius and Mossotti's relation. A single permittivity is a mean over directions, and the single index and the reflectance follow from the mean electronic permittivity. The principal indices are listed lowest first, and the birefringence is their spread.", "Tensors have x along a and y in the plane of a and b, and a Born tensor is that of the atom at its site's listed position, with a row for each direction of the field. An element's sites are numbered in the structure's order.", "The listed frequencies are harmonic, at Γ and transverse, with each degenerate set given once. Stability away from Γ wasn't calculated.", "The remaining notes are on the crystal's structure and ground state.", "In a wide-gap oxide of Ti, V, Nb, Ta, Mo or W, the gap in r²SCAN is typically 0 to 15% below the measured edge of absorption, by our tests."], "structure": {"cell": {"a": 3.618, "b": 9.808, "c": 9.999}, "sites": [["Ga", "8f", 0, 0.1375, 0.0577], ["Ti", "4c", 0, 0.8217, 0.25], ["O", "4c", 0, 0.2507, 0.25], ["O", "8f", 0, 0.0459, 0.6186], ["O", "8f", 0, 0.3076, 0.5751]], "relaxed_in": "r²SCAN", "starting_structure": "a calculated one from the Materials Project"}, "values": {"static_permittivity": 28.0, "electronic_permittivity": 4.39, "ionic_permittivity": 23.6, "refractive_index": 2.09, "principal_refractive_indices": [2.053, 2.091, 2.137], "birefringence": 0.084, "reflectance_below_the_gap": 0.125, "electronic_polarisability_Å3_per_formula_unit": 11.2, "static_permittivity_tensor": [[12.3, 0, 0], [0, 11.5, 0], [0, 0, 60.1]], "electronic_permittivity_tensor": [[4.37, 0, 0], [0, 4.22, 0], [0, 0, 4.57]], "born_charges_e": [{"site": "Ga", "mean": 3.4, "tensor": [[3.13, 0, 0], [0, 3.45, 0.06], [0, -0.12, 3.63]]}, {"site": "Ti", "mean": 5.09, "tensor": [[5.31, 0, 0], [0, 4.44, 0], [0, 0, 5.51]]}, {"site": "O1", "mean": -2.59, "tensor": [[-4.37, 0, 0], [0, -1.49, 0], [0, 0, -1.92]]}, {"site": "O2", "mean": -2.4, "tensor": [[-1.08, 0, 0], [0, -2.96, -1.0], [0, -1.21, -3.15]]}, {"site": "O3", "mean": -2.25, "tensor": [[-2.53, 0, 0], [0, -1.96, 0.47], [0, 0.15, -2.27]]}], "infrared_active_frequencies_cm-1": [85, 164, 172, 208, 250, 279, 291, 299, 360, 397, 437, 453, 499, 521, 583, 665, 683, 762], "permittivity_that_each_adds": [9.26, 6.97, 0.0, 0.13, 0.0, 0.53, 0.73, 0.7, 1.35, 0.13, 1.45, 0.03, 0.03, 1.75, 0.01, 0.26, 0.03, 0.23], "other_optical_frequencies_cm-1": [128, 138, 139, 149, 173, 192, 205, 211, 216, 261, 262, 292, 302, 369, 375, 396, 403, 446, 467, 520, 540, 550, 649, 733, 748, 828, 841], "highest_polar_longitudinal_frequency_cm-1": 867}, "ground_state": {"method": "r²SCAN", "program": "dft", "energy_above_hull_meV_per_atom": 43, "magnetic_order": "none"}, "notes_on_the_results": {"notes": ["Of the 23.6 that the ions add to the mean permittivity, 9.26 comes from the vibration at 85 cm⁻¹ (kinetic energy 53% O and 47% Ga) and 6.97 from that at 164 cm⁻¹ (50% Ga and 47% O). The polar vibrations' mean frequency, weighted by what each adds and taken over inverse squares, is 122 cm⁻¹.", "The lowest optical vibration's kinetic energy is 53% O and 47% Ga, and the highest one's 85% O and 15% Ti.", "The structure's symmetry forbids piezoelectricity."]}, "run_times": {"this_property": ["r²SCAN DFPT Γ-point phonons, permittivity and Born charges with their ground state (16 atoms, 80 k-points, further k-points of its own for the field's response): 30 s on 16 vCPUs (AMD EPYC)."]}}